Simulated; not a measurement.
{"series": "infrared bands: on β-Si₃N₄(0001) with 6.0 NH₂ and 6.0 NH per nm²: Si(nPr)L₃ binds at N–H and loses L as HL", "what_changes": "the ligand L", "about": "These values are gathered from the members' own records, and the series may have further members that aren't given here. A pair of members is compared in the methods that have both. The methods disagree on it if two put it in opposite orders, each by more than any stated margin, and it's otherwise too close to tell if one is within that margin. Signs are counted likewise. A percentage is null where the mean size is within the margin. Agreement between methods doesn't show that they're right.", "quantities": [{"quantity": "the harmonic wavenumber of the mean C–H stretch of CH₃ on C, after the step, in cm⁻¹", "methods_and_checks": ["Plane-wave PAW DFT on slabs in VASP 6.6.1, with each method's force constants at its own minimum, for the atoms around the named group alone. In the quantity's name, M stands for an added group's central atom, A for one of the face's own atoms other than C, N, O or a chalcogen, and Hal for a halogen. A mean is over r²SCAN+rVV10's modes of that motion, by our code's assignment, whatever their phase or intensity, so neither it nor a highest mode need be where a member's band peaks. The other methods' modes are matched to those. Anharmonicity, which these values lack, lowers a stretch of H by about 4%, or more if it's hydrogen-bonded. Against 27 measured bands of groups on oxides and nitrides, mostly as powders or films, r²SCAN+rVV10's wavenumbers (with anharmonicity for stretches of H, and otherwise harmonic) are a median 1.5% off, or 27 cm⁻¹, with 11 too high. 25 are within 6%, and the worst is 9% off. Of 24 differences of 20 cm⁻¹ or more between like bands, 19 have the right sign, and their median error is 60%. 2 more measured bands couldn't be matched with a calculated one. 1 hadn't finished, and couldn't turn the verdict. That missed our marks, which were a median of 2.5%, nine in ten within 6%, four signs in five, and differences to 50%."], "members": [{"member": "Cl", "r²SCAN+rVV10": 3059.0, "rev-vdW-DF2": 2971.0, "PBEsol": 2989.0}, {"member": "OMe", "r²SCAN+rVV10": 3050.0, "rev-vdW-DF2": 2967.0, "PBEsol": 2985.0}], "agreement": {"margin": 10.0, "all methods": {"on_each_member's_sign": {"agree": 2, "disagree": 0}, "on_each_pair's_order": {"agree": 0, "disagree": 0, "too_close_to_tell": 1}}, "rev-vdW-DF2 against r²SCAN+rVV10": {"on_each_member's_sign": {"agree": 2, "disagree": 0}, "on_each_pair's_order": {"agree": 0, "disagree": 0, "too_close_to_tell": 1}, "mean_difference": -85.5, "mean_absolute_difference_as_percent_of_the_mean_size": 2.8, "mean_absolute_difference_in_changes_between_members_as_percent_of_their_mean_size": null}, "PBEsol against r²SCAN+rVV10": {"on_each_member's_sign": {"agree": 2, "disagree": 0}, "on_each_pair's_order": {"agree": 0, "disagree": 0, "too_close_to_tell": 1}, "mean_difference": -67.5, "mean_absolute_difference_as_percent_of_the_mean_size": 2.2, "mean_absolute_difference_in_changes_between_members_as_percent_of_their_mean_size": null}}}, {"quantity": "the harmonic wavenumber of the mean C–H stretch of CH₂ on two C, after the step, in cm⁻¹", "methods_and_checks": ["Plane-wave PAW DFT on slabs in VASP 6.6.1, with each method's force constants at its own minimum, for the atoms around the named group alone. In the quantity's name, M stands for an added group's central atom, A for one of the face's own atoms other than C, N, O or a chalcogen, and Hal for a halogen. A mean is over r²SCAN+rVV10's modes of that motion, by our code's assignment, whatever their phase or intensity, so neither it nor a highest mode need be where a member's band peaks. The other methods' modes are matched to those. Anharmonicity, which these values lack, lowers a stretch of H by about 4%, or more if it's hydrogen-bonded. Against 27 measured bands of groups on oxides and nitrides, mostly as powders or films, r²SCAN+rVV10's wavenumbers (with anharmonicity for stretches of H, and otherwise harmonic) are a median 1.5% off, or 27 cm⁻¹, with 11 too high. 25 are within 6%, and the worst is 9% off. Of 24 differences of 20 cm⁻¹ or more between like bands, 19 have the right sign, and their median error is 60%. 2 more measured bands couldn't be matched with a calculated one. 1 hadn't finished, and couldn't turn the verdict. That missed our marks, which were a median of 2.5%, nine in ten within 6%, four signs in five, and differences to 50%."], "members": [{"member": "Cl", "r²SCAN+rVV10": 3037.0, "rev-vdW-DF2": 2953.0, "PBEsol": 2963.0}, {"member": "OMe", "r²SCAN+rVV10": 3029.0, "rev-vdW-DF2": 2951.0, "PBEsol": 2963.0}], "agreement": {"margin": 10.0, "all methods": {"on_each_member's_sign": {"agree": 2, "disagree": 0}, "on_each_pair's_order": {"agree": 0, "disagree": 0, "too_close_to_tell": 1}}, "rev-vdW-DF2 against r²SCAN+rVV10": {"on_each_member's_sign": {"agree": 2, "disagree": 0}, "on_each_pair's_order": {"agree": 0, "disagree": 0, "too_close_to_tell": 1}, "mean_difference": -81.0, "mean_absolute_difference_as_percent_of_the_mean_size": 2.7, "mean_absolute_difference_in_changes_between_members_as_percent_of_their_mean_size": null}, "PBEsol against r²SCAN+rVV10": {"on_each_member's_sign": {"agree": 2, "disagree": 0}, "on_each_pair's_order": {"agree": 0, "disagree": 0, "too_close_to_tell": 1}, "mean_difference": -70.0, "mean_absolute_difference_as_percent_of_the_mean_size": 2.3, "mean_absolute_difference_in_changes_between_members_as_percent_of_their_mean_size": null}}}, {"quantity": "the harmonic wavenumber of the mean C–H stretch of CH₂ on C and M, after the step, in cm⁻¹", "methods_and_checks": ["Plane-wave PAW DFT on slabs in VASP 6.6.1, with each method's force constants at its own minimum, for the atoms around the named group alone. In the quantity's name, M stands for an added group's central atom, A for one of the face's own atoms other than C, N, O or a chalcogen, and Hal for a halogen. A mean is over r²SCAN+rVV10's modes of that motion, by our code's assignment, whatever their phase or intensity, so neither it nor a highest mode need be where a member's band peaks. The other methods' modes are matched to those. Anharmonicity, which these values lack, lowers a stretch of H by about 4%, or more if it's hydrogen-bonded. Against 27 measured bands of groups on oxides and nitrides, mostly as powders or films, r²SCAN+rVV10's wavenumbers (with anharmonicity for stretches of H, and otherwise harmonic) are a median 1.5% off, or 27 cm⁻¹, with 11 too high. 25 are within 6%, and the worst is 9% off. Of 24 differences of 20 cm⁻¹ or more between like bands, 19 have the right sign, and their median error is 60%. 2 more measured bands couldn't be matched with a calculated one. 1 hadn't finished, and couldn't turn the verdict. That missed our marks, which were a median of 2.5%, nine in ten within 6%, four signs in five, and differences to 50%."], "members": [{"member": "Cl", "note": "Here it's the mean C–H stretch of CH₂ on C and Si.", "r²SCAN+rVV10": 3019.0, "rev-vdW-DF2": 2927.0}, {"member": "OMe", "note": "Here it's the mean C–H stretch of CH₂ on C and Si.", "r²SCAN+rVV10": 2997.0, "rev-vdW-DF2": 2918.0, "PBEsol": 2936.0}], "agreement": {"margin": 10.0, "all methods": {"on_each_member's_sign": {"agree": 2, "disagree": 0}, "on_each_pair's_order": {"agree": 0, "disagree": 0, "too_close_to_tell": 1}}, "rev-vdW-DF2 against r²SCAN+rVV10": {"on_each_member's_sign": {"agree": 2, "disagree": 0}, "on_each_pair's_order": {"agree": 0, "disagree": 0, "too_close_to_tell": 1}, "mean_difference": -85.5, "mean_absolute_difference_as_percent_of_the_mean_size": 2.8, "mean_absolute_difference_in_changes_between_members_as_percent_of_their_mean_size": 59.1}}}, {"quantity": "the harmonic wavenumber of the mean scissor of CH₂ on C and M, after the step, in cm⁻¹", "methods_and_checks": ["Plane-wave PAW DFT on slabs in VASP 6.6.1, with each method's force constants at its own minimum, for the atoms around the named group alone. In the quantity's name, M stands for an added group's central atom, A for one of the face's own atoms other than C, N, O or a chalcogen, and Hal for a halogen. A mean is over r²SCAN+rVV10's modes of that motion, by our code's assignment, whatever their phase or intensity, so neither it nor a highest mode need be where a member's band peaks. The other methods' modes are matched to those. Anharmonicity, which these values lack, lowers a stretch of H by about 4%, or more if it's hydrogen-bonded. Against 27 measured bands of groups on oxides and nitrides, mostly as powders or films, r²SCAN+rVV10's wavenumbers (with anharmonicity for stretches of H, and otherwise harmonic) are a median 1.5% off, or 27 cm⁻¹, with 11 too high. 25 are within 6%, and the worst is 9% off. Of 24 differences of 20 cm⁻¹ or more between like bands, 19 have the right sign, and their median error is 60%. 2 more measured bands couldn't be matched with a calculated one. 1 hadn't finished, and couldn't turn the verdict. That missed our marks, which were a median of 2.5%, nine in ten within 6%, four signs in five, and differences to 50%."], "members": [{"member": "Cl", "note": "Here it's the mean scissor of CH₂ on C and Si.", "r²SCAN+rVV10": 1423.0, "rev-vdW-DF2": 1383.0, "PBEsol": 1360.0}, {"member": "OMe", "note": "Here it's the mean scissor of CH₂ on C and Si.", "r²SCAN+rVV10": 1434.0, "rev-vdW-DF2": 1397.0, "PBEsol": 1371.0}], "agreement": {"margin": 10.0, "all methods": {"on_each_member's_sign": {"agree": 2, "disagree": 0}, "on_each_pair's_order": {"agree": 1, "disagree": 0}}, "rev-vdW-DF2 against r²SCAN+rVV10": {"on_each_member's_sign": {"agree": 2, "disagree": 0}, "on_each_pair's_order": {"agree": 1, "disagree": 0}, "mean_difference": -38.5, "mean_absolute_difference_as_percent_of_the_mean_size": 2.7, "mean_absolute_difference_in_changes_between_members_as_percent_of_their_mean_size": 27.3}, "PBEsol against r²SCAN+rVV10": {"on_each_member's_sign": {"agree": 2, "disagree": 0}, "on_each_pair's_order": {"agree": 1, "disagree": 0}, "mean_difference": -63.0, "mean_absolute_difference_as_percent_of_the_mean_size": 4.4, "mean_absolute_difference_in_changes_between_members_as_percent_of_their_mean_size": 0.0}}}, {"quantity": "the harmonic wavenumber of the highest heavy-atom stretch of CH₃ on C, after the step, in cm⁻¹", "methods_and_checks": ["Plane-wave PAW DFT on slabs in VASP 6.6.1, with each method's force constants at its own minimum, for the atoms around the named group alone. In the quantity's name, M stands for an added group's central atom, A for one of the face's own atoms other than C, N, O or a chalcogen, and Hal for a halogen. A mean is over r²SCAN+rVV10's modes of that motion, by our code's assignment, whatever their phase or intensity, so neither it nor a highest mode need be where a member's band peaks. The other methods' modes are matched to those. Anharmonicity, which these values lack, lowers a stretch of H by about 4%, or more if it's hydrogen-bonded. Against 27 measured bands of groups on oxides and nitrides, mostly as powders or films, r²SCAN+rVV10's wavenumbers (with anharmonicity for stretches of H, and otherwise harmonic) are a median 1.5% off, or 27 cm⁻¹, with 11 too high. 25 are within 6%, and the worst is 9% off. Of 24 differences of 20 cm⁻¹ or more between like bands, 19 have the right sign, and their median error is 60%. 2 more measured bands couldn't be matched with a calculated one. 1 hadn't finished, and couldn't turn the verdict. That missed our marks, which were a median of 2.5%, nine in ten within 6%, four signs in five, and differences to 50%."], "members": [{"member": "Cl", "r²SCAN+rVV10": 1048.0, "rev-vdW-DF2": 1023.0, "PBEsol": 1031.0}, {"member": "OMe", "r²SCAN+rVV10": 1045.0, "rev-vdW-DF2": 1022.0, "PBEsol": 1029.0}], "agreement": {"margin": 10.0, "all methods": {"on_each_member's_sign": {"agree": 2, "disagree": 0}, "on_each_pair's_order": {"agree": 0, "disagree": 0, "too_close_to_tell": 1}}, "rev-vdW-DF2 against r²SCAN+rVV10": {"on_each_member's_sign": {"agree": 2, "disagree": 0}, "on_each_pair's_order": {"agree": 0, "disagree": 0, "too_close_to_tell": 1}, "mean_difference": -24.0, "mean_absolute_difference_as_percent_of_the_mean_size": 2.3, "mean_absolute_difference_in_changes_between_members_as_percent_of_their_mean_size": null}, "PBEsol against r²SCAN+rVV10": {"on_each_member's_sign": {"agree": 2, "disagree": 0}, "on_each_pair's_order": {"agree": 0, "disagree": 0, "too_close_to_tell": 1}, "mean_difference": -16.5, "mean_absolute_difference_as_percent_of_the_mean_size": 1.6, "mean_absolute_difference_in_changes_between_members_as_percent_of_their_mean_size": null}}}, {"quantity": "the harmonic wavenumber of the mean umbrella of CH₃ on C, after the step, in cm⁻¹", "methods_and_checks": ["Plane-wave PAW DFT on slabs in VASP 6.6.1, with each method's force constants at its own minimum, for the atoms around the named group alone. In the quantity's name, M stands for an added group's central atom, A for one of the face's own atoms other than C, N, O or a chalcogen, and Hal for a halogen. A mean is over r²SCAN+rVV10's modes of that motion, by our code's assignment, whatever their phase or intensity, so neither it nor a highest mode need be where a member's band peaks. The other methods' modes are matched to those. Anharmonicity, which these values lack, lowers a stretch of H by about 4%, or more if it's hydrogen-bonded. Against 27 measured bands of groups on oxides and nitrides, mostly as powders or films, r²SCAN+rVV10's wavenumbers (with anharmonicity for stretches of H, and otherwise harmonic) are a median 1.5% off, or 27 cm⁻¹, with 11 too high. 25 are within 6%, and the worst is 9% off. Of 24 differences of 20 cm⁻¹ or more between like bands, 19 have the right sign, and their median error is 60%. 2 more measured bands couldn't be matched with a calculated one. 1 hadn't finished, and couldn't turn the verdict. That missed our marks, which were a median of 2.5%, nine in ten within 6%, four signs in five, and differences to 50%."], "members": [{"member": "Cl", "r²SCAN+rVV10": 1387.0, "rev-vdW-DF2": 1354.0, "PBEsol": 1334.0}, {"member": "OMe", "r²SCAN+rVV10": 1387.0, "rev-vdW-DF2": 1354.0, "PBEsol": 1331.0}], "agreement": {"margin": 10.0, "all methods": {"on_each_member's_sign": {"agree": 2, "disagree": 0}, "on_each_pair's_order": {"agree": 0, "disagree": 0, "too_close_to_tell": 1}}, "rev-vdW-DF2 against r²SCAN+rVV10": {"on_each_member's_sign": {"agree": 2, "disagree": 0}, "on_each_pair's_order": {"agree": 0, "disagree": 0, "too_close_to_tell": 1}, "mean_difference": -33.0, "mean_absolute_difference_as_percent_of_the_mean_size": 2.4, "mean_absolute_difference_in_changes_between_members_as_percent_of_their_mean_size": null}, "PBEsol against r²SCAN+rVV10": {"on_each_member's_sign": {"agree": 2, "disagree": 0}, "on_each_pair's_order": {"agree": 0, "disagree": 0, "too_close_to_tell": 1}, "mean_difference": -54.5, "mean_absolute_difference_as_percent_of_the_mean_size": 3.9, "mean_absolute_difference_in_changes_between_members_as_percent_of_their_mean_size": null}}}, {"quantity": "the harmonic wavenumber of the highest heavy-atom stretch of NH on A and M, after the step, in cm⁻¹", "methods_and_checks": ["Plane-wave PAW DFT on slabs in VASP 6.6.1, with each method's force constants at its own minimum, for the atoms around the named group alone. In the quantity's name, M stands for an added group's central atom, A for one of the face's own atoms other than C, N, O or a chalcogen, and Hal for a halogen. A mean is over r²SCAN+rVV10's modes of that motion, by our code's assignment, whatever their phase or intensity, so neither it nor a highest mode need be where a member's band peaks. The other methods' modes are matched to those. Anharmonicity, which these values lack, lowers a stretch of H by about 4%, or more if it's hydrogen-bonded. Against 27 measured bands of groups on oxides and nitrides, mostly as powders or films, r²SCAN+rVV10's wavenumbers (with anharmonicity for stretches of H, and otherwise harmonic) are a median 1.5% off, or 27 cm⁻¹, with 11 too high. 25 are within 6%, and the worst is 9% off. Of 24 differences of 20 cm⁻¹ or more between like bands, 19 have the right sign, and their median error is 60%. 2 more measured bands couldn't be matched with a calculated one. 1 hadn't finished, and couldn't turn the verdict. That missed our marks, which were a median of 2.5%, nine in ten within 6%, four signs in five, and differences to 50%."], "members": [{"member": "Cl", "note": "Here it's the highest heavy-atom stretch of NH on two Si.", "r²SCAN+rVV10": 1024.0, "rev-vdW-DF2": 993.0, "PBEsol": 993.0}, {"member": "OMe", "note": "Here it's the highest heavy-atom stretch of NH on two Si.", "r²SCAN+rVV10": 978.0, "rev-vdW-DF2": 947.0, "PBEsol": 952.0}], "agreement": {"margin": 10.0, "all methods": {"on_each_member's_sign": {"agree": 2, "disagree": 0}, "on_each_pair's_order": {"agree": 1, "disagree": 0}}, "rev-vdW-DF2 against r²SCAN+rVV10": {"on_each_member's_sign": {"agree": 2, "disagree": 0}, "on_each_pair's_order": {"agree": 1, "disagree": 0}, "mean_difference": -31.0, "mean_absolute_difference_as_percent_of_the_mean_size": 3.1, "mean_absolute_difference_in_changes_between_members_as_percent_of_their_mean_size": 0.0}, "PBEsol against r²SCAN+rVV10": {"on_each_member's_sign": {"agree": 2, "disagree": 0}, "on_each_pair's_order": {"agree": 1, "disagree": 0}, "mean_difference": -28.5, "mean_absolute_difference_as_percent_of_the_mean_size": 2.8, "mean_absolute_difference_in_changes_between_members_as_percent_of_their_mean_size": 10.9}}}]}